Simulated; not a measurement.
{"formula": "Rb2Hg3S4", "space_group": "Ibam", "property": "point defect", "of": {"defect": "interstitial S"}, "method": {"name": "HSE06 supercell at one k-point, with the atoms held where r²SCAN+rVV10 left them after a search in PBEsol, and corrected for its size", "program": "VASP 6.6.1, with our DFT code for the band gap and the permittivities, and pydefect 0.10.1 for the correction"}, "notes": ["Charges from +2 to −2 were calculated, in a supercell of 54 atoms whose images lie 11.3 Å apart. There, at one mean-value k-point, away from Γ, VASP relaxed 16 defect structures with PBEsol, and then, with r²SCAN+rVV10, the best at each charge that the defect held. A relaxation stops, often at its first step in the second functional, once it is predicted to gain under 4 meV more in the first or 8 meV in the second, and that gain is counted. One that runs out of steps may have up to 50 meV left. The size correction (after Kumagai and Oba) uses a static permittivity of 9 to 28 by axis.", "VASP then ran HSE06 on six of the defect's structures and on the perfect cell, with the atoms held. Those are the states that were stable in r²SCAN or might become so, and the hybrid hasn't tested any other charge. The valence-band top is the perfect cell's highest level, moved by r²SCAN's step from its k-point to the true top, and the gap of 2.7 eV is HSE06's by our DFT code. These values leave out spin–orbit coupling, which hardly changes the ground state's gap.", "Only its likeliest places were calculated, so a lower one may have been missed. Only the nearest neighbours are listed, so longer bonds may be left out.", "The remaining notes are on the crystal's structure and ground state.", "The gap in r²SCAN+rVV10 is typically 20 to 30% too narrow, by our tests."], "caution": "Some of these results are doubtful; see the notes after them.", "structure": {"cell": {"a": 6.2, "b": 11.28, "c": 14.029}, "sites": [["Rb", "8j", 0.2379, 0.3797, 0], ["Hg", "4a", 0, 0, 0.25], ["Hg", "8g", 0, 0.3435, 0.25], ["S", "16k", 0.2256, 0.1316, 0.1354]], "relaxed_in": "r²SCAN+rVV10", "starting_structure": "a calculated one from the Open Quantum Materials Database"}, "values": {"host_band_gap_eV": 2.73, "stable_charges": [2, 0, -2], "transition_levels": [{"charges": "+2/0", "above_valence_band_eV": 0.92, "below_conduction_band_eV": 1.8}, {"charges": "0/-2", "above_valence_band_eV": 2.58, "below_conduction_band_eV": 0.15}]}, "ground_state": {"method": "r²SCAN+rVV10", "program": "our DFT code", "energy_above_hull_meV_per_atom": 0, "magnetic_order": "none"}, "notes_on_the_results": {"notes": ["As the Fermi level rises through the gap, the defect's charge goes from +2 to 0, then −2. (+2/0) lies 0.92 eV above the valence-band top and 1.80 eV below the conduction-band bottom. It takes more than one electron at once (negative U), and there the charge +1 lies 0.39 eV higher. (0/−2) lies 2.58 eV above the valence-band top and 0.15 eV below the conduction-band bottom. It takes more than one electron at once (negative U), and there the charge −1 lies 0.67 eV higher.", "Counting from the valence-band top, the study from r²SCAN+rVV10's energies, in the same gap, has (+2/0) at 0.80 eV; (0/−2) at 2.50 eV.", "At a charge of −2, it has 3 Hg at 2.42 to 2.71 Å and 1 Rb at 2.97 Å, and 2 S atoms have moved 1.0 Å away from it. At a charge of 0, it has 1 S at 2.06 Å and 1 Hg at 2.35 Å, and one S atom has moved 1.0 Å away from it. At a charge of +2, it has 2 S at 2.07 Å, and 2 S atoms have moved 0.7 to 0.8 Å off their sites.", "That near the conduction-band bottom, and at so high a charge, (0/−2) may not lie in the gap at all, given the error of the correction for the cell's size.", "HSE06 often makes so wide a gap too narrow, by a few tenths of an eV or, in the widest, by over 2 eV, so levels may lie further from one edge or both than is given, and one just inside the true gap may be missed."], "on_the_method": {"known_error": "This sort of defect wasn't checked systematically, but donors' levels deeper than 0.1 eV were 0.3 eV from measured ones on average, and anion vacancies' 0.5 eV."}}, "run_times": {"this_property": ["Our DFT code, r²SCAN single point, 2 runs (18 atoms): 13 s (24 k-points) and 29 s (80 k-points) on 4 vCPUs (Intel Xeon).", "Our DFT code, r²SCAN single point with band energies, 2 runs (18 atoms, 24 k-points): 11 s (bands at 33 k-points) and 16 s (bands at 59 k-points) on 16 vCPUs (Intel Xeon).", "Our DFT code, r²SCAN single point with band energies (18 atoms, 45 k-points, bands at 4 k-points): 19 s on 4 vCPUs (Intel Xeon).", "Our DFT code, HSE06 single point with band energies (18 atoms, 24 k-points, bands at 2 k-points): 3.3 min on 16 vCPUs (Intel Xeon).", "Our DFT code, r²SCAN DFPT Γ-point phonons, permittivity and Born charges with their ground state (18 atoms, 45 k-points, further k-points of its own for the field's response): 2.4 min on 16 vCPUs (Intel Xeon).", "pydefect, finite-size charge corrections, 26 runs: 2 to 9 s each on 4 vCPUs (AMD EPYC), summing to 75 s.", "Its runs, timed or not, include those on the perfect crystal, and the semilocal search for the defect's structures."]}}